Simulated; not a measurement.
{"formula": "NaInO2", "space_group": "R-3m", "property": "formation and cohesive energy", "units": {"formation energy": "eV per atom", "cohesive energy": "eV per atom"}, "notes": ["These energies are for 0 K, without zero-point motion, and without spin–orbit coupling unless their method names it.", "The starting structure is a calculated one from the Materials Project, with 4 atoms in the primitive cell.", "A method without structure_from relaxed the crystal itself. Its time sums all of its runs on this crystal, with any search of magnetic orders. A method with structure_from starts from that ground state, whose runs its time leaves out, and so does one with relaxed_again_from, which then relaxes the crystal by its own method. Runs on elements and free atoms, which many crystals share, are mostly left out too. Machines differ, so like runs' times can differ severalfold. K-points are counted before symmetry."], "calculated": {"the local density approximation": [{"method": "LDA", "program": "our DFT code", "notes": ["Its PAW files were made for PBE, and in tests two programs' LDA formation energies typically differed by 0.01 eV per atom, and by 0.02 in oxides."], "values": {"formation energy": -1.913}, "vCPU_hours": 0.02, "longest_run": "Our DFT code, LDA single point (4 atoms, 196 k-points, spin-polarised): 4 s on 4 vCPUs (AMD EPYC)"}], "GGAs": [{"method": "BLYP", "program": "our DFT code", "values": {"formation energy": -1.669}, "vCPU_hours": 0.023, "longest_run": "Our DFT code, BLYP single point (4 atoms, 196 k-points, spin-polarised): 5 s on 4 vCPUs (AMD EPYC)"}, {"method": "PBE", "program": "VASP 6.6.1", "values": {"formation energy": -1.624}}, {"method": "PBE", "program": "our DFT code", "values": {"formation energy": -1.62}, "vCPU_hours": 0.021, "longest_run": "Our DFT code, PBE relaxation (4 atoms, 196 k-points, 7 steps): 5 s on 4 vCPUs (AMD EPYC)"}, {"method": "PBEsol", "program": "our DFT code", "values": {"formation energy": -1.695}, "vCPU_hours": 0.021, "longest_run": "Our DFT code, PBEsol relaxation (4 atoms, 196 k-points, 6 steps): 5 s on 4 vCPUs (AMD EPYC)"}, {"method": "PBEsol", "program": "VASP 6.6.1", "values": {"formation energy": -1.703}}, {"method": "revPBE", "program": "our DFT code", "values": {"formation energy": -1.492}, "vCPU_hours": 0.022, "longest_run": "Our DFT code, revPBE single point (4 atoms, 196 k-points, spin-polarised): 5 s on 4 vCPUs (AMD EPYC)"}, {"method": "RPBE", "program": "our DFT code", "values": {"formation energy": -1.482}, "vCPU_hours": 0.023, "longest_run": "Our DFT code, RPBE single point (4 atoms, 196 k-points, spin-polarised): 6 s on 4 vCPUs (AMD EPYC)"}], "GGAs with dispersion forces": [{"method": "BEEF-vdW", "program": "VASP 6.6.1", "values": {"formation energy": -1.662}}, {"method": "optB86b-vdW", "program": "VASP 6.6.1", "values": {"formation energy": -1.793}}, {"method": "optB88-vdW", "program": "VASP 6.6.1", "values": {"formation energy": -1.849}}, {"method": "PBE+D3", "program": "our DFT code", "values": {"formation energy": -1.724}, "vCPU_hours": 0.022, "longest_run": "Our DFT code, PBE+D3 relaxation (4 atoms, 196 k-points, 6 steps): 5 s on 4 vCPUs (AMD EPYC)"}, {"method": "rev-vdW-DF2", "program": "VASP 6.6.1", "values": {"formation energy": -1.771}}, {"method": "revPBE+D3", "program": "our DFT code", "values": {"formation energy": -1.693}, "vCPU_hours": 0.022, "longest_run": "Our DFT code, revPBE+D3 relaxation (4 atoms, 196 k-points, 6 steps): 5 s on 4 vCPUs (AMD EPYC)"}, {"method": "rVV10", "program": "VASP 6.6.1", "values": {"formation energy": -1.794}}, {"method": "vdW-DF-cx", "program": "VASP 6.6.1", "values": {"formation energy": -1.743}}, {"method": "vdW-DF2", "program": "VASP 6.6.1", "values": {"formation energy": -1.833}}, {"method": "vdW-DF3-opt2", "program": "VASP 6.6.1", "values": {"formation energy": -1.8}}], "meta-GGAs": [{"method": "LAK", "program": "VASP 6.6.1", "values": {"formation energy": -1.957}}, {"method": "MS2", "program": "VASP 6.6.1", "values": {"formation energy": -1.721}}, {"method": "revTPSS", "program": "VASP 6.6.1", "notes": ["In our tests this functional took one or more elements, which it isn't run on, to energies that seem too low by over 0.1 eV per atom. A compound could do the same."], "values": {"formation energy": -1.689}}, {"method": "r²SCAN", "program": "our DFT code", "values": {"formation energy": -1.88, "cohesive energy": 4.17}, "vCPU_hours": 0.031, "longest_run": "Our DFT code, r²SCAN single point (4 atoms, 196 k-points, spin-polarised): 12 s on 4 vCPUs (AMD EPYC 7R43)"}, {"method": "r²SCAN", "program": "VASP 6.6.1", "values": {"formation energy": -1.893, "cohesive energy": 4.16}}, {"method": "r²SCAN", "program": "ABINIT 10.8.3", "notes": ["With this program's PAW files, the formation energies of some oxides, nitrides and fluorides lay 0.04 to 0.07 eV per atom from another program's in tests."], "values": {"formation energy": -1.869}}, {"method": "r²SCAN+D3", "program": "our DFT code", "values": {"formation energy": -1.934}, "vCPU_hours": 0.027, "longest_run": "Our DFT code, r²SCAN+D3 single point (4 atoms, 196 k-points, spin-polarised): 6 s on 4 vCPUs (AMD EPYC)"}, {"method": "r²SCAN+D4", "program": "our DFT code", "values": {"formation energy": -1.917}, "vCPU_hours": 0.021, "longest_run": "Our DFT code, r²SCAN+D4 single point (4 atoms, 196 k-points, spin-polarised): 4 s on 4 vCPUs (AMD EPYC)"}, {"method": "r²SCAN+rVV10", "program": "our DFT code", "values": {"formation energy": -1.931, "cohesive energy": 4.3}, "vCPU_hours": 0.023, "longest_run": "Our DFT code, r²SCAN+rVV10 relaxation (4 atoms, 196 k-points, 5 steps): 5 s on 4 vCPUs (AMD EPYC)"}, {"method": "SCAN", "program": "VASP 6.6.1", "values": {"formation energy": -1.887}}], "hybrid functionals": [{"method": "B3LYP", "program": "our DFT code", "values": {"formation energy": -1.767}, "vCPU_hours": 0.098, "longest_run": "Our DFT code, r²SCAN single point (4 atoms, 196 k-points, spin-polarised): 12 s on 4 vCPUs (AMD EPYC 7R43)"}, {"method": "HSE06", "program": "our DFT code", "values": {"formation energy": -1.675}, "vCPU_hours": 0.11, "longest_run": "Our DFT code, r²SCAN single point (4 atoms, 196 k-points, spin-polarised): 12 s on 4 vCPUs (AMD EPYC 7R43)"}, {"method": "HSE06", "program": "VASP 6.6.1", "values": {"formation energy": -1.683}}, {"method": "HSE06+D3", "program": "our DFT code", "values": {"formation energy": -1.799}, "vCPU_hours": 0.08, "longest_run": "Our DFT code, HSE06+D3 relaxation (4 atoms, 108 k-points, 6 steps): 6 s on 16 vCPUs (AMD EPYC)"}, {"method": "HSEsol", "program": "our DFT code", "values": {"formation energy": -1.746}, "vCPU_hours": 0.28, "longest_run": "Our DFT code, HSEsol relaxation (4 atoms, 108 k-points, 4 steps): 48 s on 16 vCPUs (Intel Xeon)"}, {"method": "PBE0", "program": "our DFT code", "values": {"formation energy": -1.696}, "vCPU_hours": 0.18, "longest_run": "Our DFT code, PBE0 relaxation (4 atoms, 108 k-points, 6 steps): 27 s on 16 vCPUs (Intel Xeon)"}, {"method": "r²SCAN0", "program": "our DFT code", "values": {"formation energy": -1.877}, "vCPU_hours": 0.12, "longest_run": "Our DFT code, r²SCAN single point (4 atoms, 196 k-points, spin-polarised): 12 s on 4 vCPUs (AMD EPYC 7R43)"}, {"method": "r²SCANh", "program": "our DFT code", "values": {"formation energy": -1.878}, "vCPU_hours": 0.094, "longest_run": "Our DFT code, r²SCAN single point (4 atoms, 196 k-points, spin-polarised): 12 s on 4 vCPUs (AMD EPYC 7R43)"}]}, "without_a_value": [{"methods": ["AM05 in VASP"], "why": "It ran, and gave no value of this that we count. Its report says: Elemental O couldn't be calculated in AM05, so there is no formation energy."}, {"methods": ["r²SCAN-L in VASP"], "why": "Our set-up doesn't run it."}, {"methods": ["OFR2 in VASP"], "why": "Our set-up doesn't run it."}], "notes_on_the_results": {"notes_on_several_methods": [{"methods": ["PBE+D3", "revPBE+D3", "rVV10", "r²SCAN+D3", "r²SCAN+D4", "HSE06+D3"], "note": "Its formation energy is from bcc Na (space group Im-3m), fcc In (space group Fm-3m, not its usual form) and O₂ molecules."}]}}